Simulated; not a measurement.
{"material": "amorphous Si₀.₅Ti₀.₅O₁.₂₂N₀.₅₂ on 4H-SiC", "family": "amorphous insulators on GaN and silicon carbide", "design": {"channel": "4H-SiC", "host": "Si", "guest": "Ti", "share": 0.5, "nitrogen": 0.3}, "what": "one periodic stack of amorphous Si₀.₅Ti₀.₅O₁.₂₂N₀.₅₂ and 4H-SiC(0001), with two interfaces", "formula": "Ti20C120H24N24O56Si140", "method": "Quenched from the melt with the learned potential PET-MAD, and partly relaxed in r²SCAN with the channel's inner planes held. The barriers use this stack's line-up, HSE06 edges for the channel, and dielectric-dependent PBE0 edges for the vibrating glass. The channel is two mirrored halves, whose backs are capped with hydrogen and face each other across a gap.", "check_against_measurements": {"summary": "Barriers for holes were compared with 18 photoemission values from three groups, mostly of simple oxides on GaN. A change of insulator within one group's values was 0.63 eV off, against 1.03 eV for predicting no change, but among the metal oxides alone it was hardly better than predicting no change. Barriers for electrons failed the same check (1.6 eV off, no better than no change), and oxynitrides, the interface's own dipole and the other properties are unchecked.", "properties": {"barrier for holes": {"bar": "missed, with an error in a change of 0.63 eV, where 0.5 was allowed and predicting no change gives 1.03", "least_change_taken_as_resolved": "0.65 eV"}}, "failed": {"barrier for electrons": "an error in a change of 1.63 eV, against a bar of 0.50 and 1.60 for predicting no change"}}, "known_limit": "Against 12 measured cases on GaN and SiC, ten of this method's conduction edges were within about 0.8 eV, as often high as low. MgO's was about 3 eV too low, and that of an oxide of Al and Ti 1.5 eV too high. So a change in the barrier for electrons between insulators was no better than predicting none.", "caveats": ["By our own rule, a cell is partly crystallised if its cations' strongest Bragg peak is over half a perfect crystal's. Glassy ones have 0.15 to 0.4 of it, and some lie between.", "The hybrid's gaps of these glasses can miss those of real films by about 2 eV either way. Silica's is 9.9 eV against a measured 8.9 (Afanas'ev and Stesmans, 2000), and MgO's barriers on GaN are 2.3 eV for holes and 0.1 for electrons, against a measured 1.2 and 2.8 (Supardan and colleagues, 2019)."], "against_photoemission": "This very pair wasn't compared. In the check's SiO₂ on 4H-SiC, the insulator's conduction edge over the channel's valence edge is 0.13 eV above one group's measured value, and the barrier for holes is 0.88 eV above one group's measured value. Nitrogen moves the valence edge, and this design may miss by another amount.", "quench_ps": 13.8, "partly_crystallised": false, "strongest_bragg_peak_of_the_cations": 0.176, "barriers_ev": {"electrons": -0.101, "holes": 1.535}, "r2scan_gap_at_one_k_point_ev": 1.414, "largest_force_left_ev_angstrom": 0.092, "structure_from_learned_potential": {"lattice_angstrom": [[9.228, 5.328, 0.0], [-9.228, 5.328, 0.0], [0.0, 0.0, 44.873]], "sites_fractional": [["Si", 0.9991, 0.4989, 0.611], ["Si", 0.1652, 0.834, 0.6113], ["Si", 0.9995, 0.0047, 0.6116], ["Si", 0.1668, 0.3368, 0.611], ["Si", 0.3335, 0.6691, 0.6091], ["Si", 0.3326, 0.1703, 0.6105], ["Si", 0.4977, 0.5007, 0.6093], ["Si", 0.6642, 0.8338, 0.6094], ["Si", 0.495, 0.998, 0.6127], ["Si", 0.6617, 0.3331, 0.6096], ["Si", 0.8302, 0.6669, 0.6121], ["Si", 0.83, 0.1681, 0.6096], ["C", 0.1649, 0.6669, 0.5967], ["C", 0.3307, 0.0023, 0.5973], ["C", 0.1661, 0.1695, 0.597], ["C", 0.3321, 0.5016, 0.5963], ["C", 0.4992, 0.835, 0.5962], ["C", 0.4971, 0.3347, 0.5954], ["C", 0.6654, 0.6668, 0.5963], ["C", 0.8318, 0.001, 0.597], ["C", 0.6619, 0.1657, 0.597], ["C", 0.8323, 0.501, 0.5977], ["C", 0.9975, 0.8347, 0.5984], ["C", 0.9999, 0.3337, 0.5964], ["Si", 0.1662, 0.6667, 0.5546], ["Si", 0.333, 0.0005, 0.5551], ["Si", 0.1665, 0.167, 0.5548], ["Si", 0.3331, 0.5001, 0.5543], ["Si", 0.4998, 0.8339, 0.5544], ["Si", 0.4993, 0.3334, 0.554], ["Si", 0.6665, 0.6664, 0.5544], ["Si", 0.8332, 0.0001, 0.5547], ["Si", 0.6653, 0.1661, 0.5548], ["Si", 0.8333, 0.5004, 0.555], ["Si", 0.9995, 0.8336, 0.5554], ["Si", 0.0003, 0.3335, 0.5545], ["C", 0.1667, 0.5, 0.5407], ["C", 0.3333, 0.8333, 0.5407], ["C", 0.1667, 1.0, 0.5407], ["C", 0.3333, 0.3333, 0.5407], ["C", 0.5, 0.6667, 0.5407], ["C", 0.5, 0.1667, 0.5407], ["C", 0.6667, 0.5, 0.5407], ["C", 0.8333, 0.8333, 0.5407], ["C", 0.6667, 1.0, 0.5407], ["C", 0.8333, 0.3333, 0.5407], ["C", 0.0, 0.6667, 0.5407], ["C", 0.0, 0.1667, 0.5407], ["Si", 0.1667, 0.5, 0.4985], ["Si", 0.3333, 0.8333, 0.4985], ["Si", 0.1667, 1.0, 0.4985], ["Si", 0.3333, 0.3333, 0.4985], ["Si", 0.5, 0.6667, 0.4985], ["Si", 0.5, 0.1667, 0.4985], ["Si", 0.6667, 0.5, 0.4985], ["Si", 0.8333, 0.8333, 0.4985], ["Si", 0.6667, 1.0, 0.4985], ["Si", 0.8333, 0.3333, 0.4985], ["Si", 0.0, 0.6667, 0.4985], ["Si", 0.0, 0.1667, 0.4985], ["C", 0.1667, 0.6667, 0.4844], ["C", 0.3333, 0.0, 0.4844], ["C", 0.1667, 0.1667, 0.4844], ["C", 0.3333, 0.5, 0.4844], ["C", 0.5, 0.8333, 0.4844], ["C", 0.5, 0.3333, 0.4844], ["C", 0.6667, 0.6667, 0.4844], ["C", 0.8333, 0.0, 0.4844], ["C", 0.6667, 0.1667, 0.4844], ["C", 0.8333, 0.5, 0.4844], ["C", 0.0, 0.8333, 0.4844], ["C", 0.0, 0.3333, 0.4844], ["Si", 0.1667, 0.6667, 0.4424], ["Si", 0.3333, 0.0, 0.4424], ["Si", 0.1667, 0.1667, 0.4424], ["Si", 0.3333, 0.5, 0.4424], ["Si", 0.5, 0.8333, 0.4424], ["Si", 0.5, 0.3333, 0.4424], ["Si", 0.6667, 0.6667, 0.4424], ["Si", 0.8333, 0.0, 0.4424], ["Si", 0.6667, 0.1667, 0.4424], ["Si", 0.8333, 0.5, 0.4424], ["Si", 0.0, 0.8333, 0.4424], ["Si", 0.0, 0.3333, 0.4424], ["C", 1.0, 0.5, 0.4285], ["C", 0.1667, 0.8333, 0.4285], ["C", 0.0, 0.0, 0.4285], ["C", 0.1667, 0.3333, 0.4285], ["C", 0.3333, 0.6667, 0.4285], ["C", 0.3333, 0.1667, 0.4285], ["C", 0.5, 0.5, 0.4285], ["C", 0.6667, 0.8333, 0.4285], ["C", 0.5, 1.0, 0.4285], ["C", 0.6667, 0.3333, 0.4285], ["C", 0.8333, 0.6667, 0.4285], ["C", 0.8333, 0.1667, 0.4285], ["Si", 1.0, 0.5, 0.3863], ["Si", 0.1667, 0.8333, 0.3863], ["Si", 0.0, 0.0, 0.3863], ["Si", 0.1667, 0.3333, 0.3863], ["Si", 0.3333, 0.6667, 0.3863], ["Si", 0.3333, 0.1667, 0.3863], ["Si", 0.5, 0.5, 0.3863], ["Si", 0.6667, 0.8333, 0.3863], ["Si", 0.5, 1.0, 0.3863], ["Si", 0.6667, 0.3333, 0.3863], ["Si", 0.8333, 0.6667, 0.3863], ["Si", 0.8333, 0.1667, 0.3863], ["C", 0.1667, 0.6667, 0.3722], ["C", 0.3333, 0.0, 0.3722], ["C", 0.1667, 0.1667, 0.3722], ["C", 0.3333, 0.5, 0.3722], ["C", 0.5, 0.8333, 0.3722], ["C", 0.5, 0.3333, 0.3722], ["C", 0.6667, 0.6667, 0.3722], ["C", 0.8333, 0.0, 0.3722], ["C", 0.6667, 0.1667, 0.3722], ["C", 0.8333, 0.5, 0.3722], ["C", 0.0, 0.8333, 0.3722], ["C", 0.0, 0.3333, 0.3722], ["H", 0.1667, 0.6667, 0.3484], ["H", 0.3333, 0.0, 0.3484], ["H", 0.1667, 0.1667, 0.3484], ["H", 0.3333, 0.5, 0.3484], ["H", 0.5, 0.8333, 0.3484], ["H", 0.5, 0.3333, 0.3484], ["H", 0.6667, 0.6667, 0.3484], ["H", 0.8333, 0.0, 0.3484], ["H", 0.6667, 0.1667, 0.3484], ["H", 0.8333, 0.5, 0.3484], ["H", 0.0, 0.8333, 0.3484], ["H", 0.0, 0.3333, 0.3484], ["Si", 0.9931, 0.4975, 0.9994], ["Si", 0.1699, 0.8344, 0.9983], ["Si", 0.0001, 0.0073, 0.9985], ["Si", 0.1657, 0.3365, 0.0009], ["Si", 0.3354, 0.6715, 0.0009], ["Si", 0.3306, 0.1712, 0.0003], ["Si", 0.4982, 0.5035, 0.0019], ["Si", 0.6696, 0.835, 0.9986], ["Si", 0.4982, 0.0004, 0.001], ["Si", 0.6634, 0.3306, 0.9991], ["Si", 0.834, 0.6687, 0.0003], ["Si", 0.826, 0.164, 0.9993], ["C", 0.1634, 0.6656, 0.0133], ["C", 0.3313, 0.0026, 0.0136], ["C", 0.1657, 0.1695, 0.0149], ["C", 0.3314, 0.5033, 0.0146], ["C", 0.5024, 0.8356, 0.0146], ["C", 0.4993, 0.3351, 0.0138], ["C", 0.667, 0.6685, 0.0143], ["C", 0.8327, 0.0019, 0.0136], ["C", 0.6642, 0.1674, 0.0145], ["C", 0.829, 0.4989, 0.0139], ["C", 0.003, 0.8381, 0.0122], ["C", 0.9955, 0.3319, 0.0131], ["Si", 0.1658, 0.6665, 0.0557], ["Si", 0.3325, 0.0003, 0.0559], ["Si", 0.1662, 0.1666, 0.0564], ["Si", 0.3329, 0.5008, 0.0565], ["Si", 0.5011, 0.8339, 0.0562], ["Si", 0.5002, 0.3334, 0.0561], ["Si", 0.667, 0.6673, 0.0562], ["Si", 0.8331, 0.0004, 0.0557], ["Si", 0.6664, 0.1668, 0.0562], ["Si", 0.8323, 0.4995, 0.056], ["Si", 0.0011, 0.8347, 0.0553], ["Si", 0.9988, 0.3327, 0.0558], ["C", 0.1667, 0.5, 0.07], ["C", 0.3333, 0.8333, 0.07], ["C", 0.1667, 1.0, 0.07], ["C", 0.3333, 0.3333, 0.07], ["C", 0.5, 0.6667, 0.07], ["C", 0.5, 0.1667, 0.07], ["C", 0.6667, 0.5, 0.07], ["C", 0.8333, 0.8333, 0.07], ["C", 0.6667, 1.0, 0.07], ["C", 0.8333, 0.3333, 0.07], ["C", 0.0, 0.6667, 0.07], ["C", 0.0, 0.1667, 0.07], ["Si", 0.1667, 0.5, 0.1122], ["Si", 0.3333, 0.8333, 0.1122], ["Si", 0.1667, 1.0, 0.1122], ["Si", 0.3333, 0.3333, 0.1122], ["Si", 0.5, 0.6667, 0.1122], ["Si", 0.5, 0.1667, 0.1122], ["Si", 0.6667, 0.5, 0.1122], ["Si", 0.8333, 0.8333, 0.1122], ["Si", 0.6667, 1.0, 0.1122], ["Si", 0.8333, 0.3333, 0.1122], ["Si", 0.0, 0.6667, 0.1122], ["Si", 0.0, 0.1667, 0.1122], ["C", 0.1667, 0.6667, 0.1263], ["C", 0.3333, 0.0, 0.1263], ["C", 0.1667, 0.1667, 0.1263], ["C", 0.3333, 0.5, 0.1263], ["C", 0.5, 0.8333, 0.1263], ["C", 0.5, 0.3333, 0.1263], ["C", 0.6667, 0.6667, 0.1263], ["C", 0.8333, 0.0, 0.1263], ["C", 0.6667, 0.1667, 0.1263], ["C", 0.8333, 0.5, 0.1263], ["C", 0.0, 0.8333, 0.1263], ["C", 0.0, 0.3333, 0.1263], ["Si", 0.1667, 0.6667, 0.1683], ["Si", 0.3333, 0.0, 0.1683], ["Si", 0.1667, 0.1667, 0.1683], ["Si", 0.3333, 0.5, 0.1683], ["Si", 0.5, 0.8333, 0.1683], ["Si", 0.5, 0.3333, 0.1683], ["Si", 0.6667, 0.6667, 0.1683], ["Si", 0.8333, 0.0, 0.1683], ["Si", 0.6667, 0.1667, 0.1683], ["Si", 0.8333, 0.5, 0.1683], ["Si", 0.0, 0.8333, 0.1683], ["Si", 0.0, 0.3333, 0.1683], ["C", 1.0, 0.5, 0.1822], ["C", 0.1667, 0.8333, 0.1822], ["C", 0.0, 0.0, 0.1822], ["C", 0.1667, 0.3333, 0.1822], ["C", 0.3333, 0.6667, 0.1822], ["C", 0.3333, 0.1667, 0.1822], ["C", 0.5, 0.5, 0.1822], ["C", 0.6667, 0.8333, 0.1822], ["C", 0.5, 1.0, 0.1822], ["C", 0.6667, 0.3333, 0.1822], ["C", 0.8333, 0.6667, 0.1822], ["C", 0.8333, 0.1667, 0.1822], ["Si", 1.0, 0.5, 0.2244], ["Si", 0.1667, 0.8333, 0.2244], ["Si", 0.0, 0.0, 0.2244], ["Si", 0.1667, 0.3333, 0.2244], ["Si", 0.3333, 0.6667, 0.2244], ["Si", 0.3333, 0.1667, 0.2244], ["Si", 0.5, 0.5, 0.2244], ["Si", 0.6667, 0.8333, 0.2244], ["Si", 0.5, 1.0, 0.2244], ["Si", 0.6667, 0.3333, 0.2244], ["Si", 0.8333, 0.6667, 0.2244], ["Si", 0.8333, 0.1667, 0.2244], ["C", 0.1667, 0.6667, 0.2385], ["C", 0.3333, 0.0, 0.2385], ["C", 0.1667, 0.1667, 0.2385], ["C", 0.3333, 0.5, 0.2385], ["C", 0.5, 0.8333, 0.2385], ["C", 0.5, 0.3333, 0.2385], ["C", 0.6667, 0.6667, 0.2385], ["C", 0.8333, 0.0, 0.2385], ["C", 0.6667, 0.1667, 0.2385], ["C", 0.8333, 0.5, 0.2385], ["C", 0.0, 0.8333, 0.2385], ["C", 0.0, 0.3333, 0.2385], ["H", 0.1667, 0.6667, 0.2623], ["H", 0.3333, 0.0, 0.2623], ["H", 0.1667, 0.1667, 0.2623], ["H", 0.3333, 0.5, 0.2623], ["H", 0.5, 0.8333, 0.2623], ["H", 0.5, 0.3333, 0.2623], ["H", 0.6667, 0.6667, 0.2623], ["H", 0.8333, 0.0, 0.2623], ["H", 0.6667, 0.1667, 0.2623], ["H", 0.8333, 0.5, 0.2623], ["H", 0.0, 0.8333, 0.2623], ["H", 0.0, 0.3333, 0.2623], ["Si", 0.3937, 0.4791, 0.8371], ["Ti", 0.4089, 0.2114, 0.7807], ["O", 0.4615, 0.1441, 0.8603], ["N", 0.5529, 0.6647, 0.7019], ["O", 0.2202, 0.5904, 0.6985], ["N", 0.0119, 0.0416, 0.9606], ["O", 0.4894, 0.5022, 0.9655], ["N", 0.831, 0.2096, 0.7487], ["O", 0.1716, 0.3324, 0.9645], ["O", 0.6356, 0.84, 0.9055], ["N", 0.6457, 0.3033, 0.9599], ["Ti", 0.5424, 0.3869, 0.9406], ["O", 0.5458, 0.5269, 0.8193], ["Ti", 0.2787, 0.6083, 0.7856], ["N", 0.4956, 0.4943, 0.6495], ["N", 0.4924, 0.9968, 0.9624], ["Ti", 0.0431, 0.0345, 0.8277], ["O", 0.8286, 0.1778, 0.6458], ["O", 0.3025, 0.9057, 0.706], ["O", 0.1362, 0.5645, 0.9207], ["O", 0.3853, 0.9971, 0.8078], ["N", 0.6864, 0.8308, 0.9609], ["Si", 0.8992, 0.7578, 0.8088], ["O", 0.3462, 0.1991, 0.6478], ["O", 0.9236, 0.6083, 0.9151], ["Ti", 0.1745, 0.9355, 0.7237], ["O", 0.4746, 0.2724, 0.9086], ["Si", 0.4831, 0.2963, 0.8733], ["Ti", 0.6413, 0.0951, 0.7624], ["N", 0.652, 0.5687, 0.9209], ["Ti", 0.6944, 0.3638, 0.7243], ["Ti", 0.3202, 0.8324, 0.6691], ["Ti", 0.1495, 0.2758, 0.7865], ["O", 0.8047, 0.9581, 0.7237], ["O", 0.9014, 0.361, 0.8009], ["Ti", 0.6718, 0.8716, 0.8083], ["O", 0.2348, 0.1727, 0.8031], ["O", 0.662, 0.803, 0.7723], ["Si", 0.6523, 0.4617, 0.8259], ["Ti", 0.8381, 0.9587, 0.9329], ["N", 0.7004, 0.5551, 0.7316], ["N", 0.374, 0.8208, 0.9113], ["O", 0.4048, 0.3464, 0.7601], ["O", 0.4385, 0.625, 0.8577], ["O", 0.804, 0.2111, 0.8554], ["O", 0.4506, 0.7604, 0.8096], ["Si", 0.9366, 0.3844, 0.7644], ["O", 0.0031, 0.7627, 0.7236], ["O", 0.011, 0.0303, 0.6478], ["O", 0.3343, 0.6657, 0.6464], ["O", 0.8769, 0.3509, 0.9092], ["Ti", 0.5352, 0.071, 0.8347], ["N", 0.1798, 0.3513, 0.6503], ["Si", 0.6413, 0.1424, 0.9468], ["O", 0.1674, 0.8217, 0.6474], ["Ti", 0.1129, 0.1687, 0.6762], ["Ti", 0.6205, 0.8154, 0.7329], ["O", 0.6349, 0.3315, 0.6457], ["N", 0.5285, 0.9191, 0.858], ["O", 0.6415, 0.4175, 0.8608], ["Ti", 0.5043, 0.4752, 0.7239], ["O", 0.2906, 0.4111, 0.7104], ["O", 0.893, 0.109, 0.9035], ["O", 0.1654, 0.0764, 0.7031], ["Si", 0.8745, 0.6433, 0.7448], ["O", 0.3187, 0.1934, 0.9634], ["O", 0.0935, 0.1069, 0.8641], ["N", 0.3574, 0.34, 0.8617], ["O", 0.2422, 0.6856, 0.8559], ["N", 0.996, 0.181, 0.8133], ["N", 0.0803, 0.8743, 0.8154], ["N", 0.1201, 0.4457, 0.7585], ["O", 0.9659, 0.4788, 0.9638], ["O", 0.8475, 0.6686, 0.9647], ["O", 0.2016, 0.8319, 0.962], ["O", 0.5499, 0.9382, 0.739], ["Si", 0.8144, 0.1971, 0.8931], ["O", 0.8114, 0.6654, 0.6487], ["Si", 0.1693, 0.1911, 0.9493], ["O", 0.2495, 0.9934, 0.7638], ["O", 0.7906, 0.1516, 0.9626], ["Si", 0.218, 0.8884, 0.7942], ["Si", 0.9697, 0.4973, 0.928], ["O", 0.3816, 0.6283, 0.7493], ["Ti", 0.2573, 0.5865, 0.8923], ["N", 0.5194, 0.3432, 0.6992], ["Si", 0.4994, 0.3337, 0.6621], ["Si", 0.4045, 0.7505, 0.845], ["Ti", 0.554, 0.6706, 0.9317], ["Si", 0.2389, 0.5154, 0.7285], ["O", 0.8895, 0.8366, 0.9161], ["N", 0.8757, 0.4858, 0.7492], ["N", 0.2721, 0.4621, 0.8099], ["Ti", 0.9219, 0.3213, 0.6722], ["O", 0.05, 0.1537, 0.7535], ["O", 0.5606, 0.2079, 0.7528], ["N", 0.6926, 0.0724, 0.805], ["O", 0.3826, 0.5548, 0.9142], ["O", 0.9946, 0.4822, 0.6472], ["Ti", 0.3167, 0.5127, 0.6712], ["Si", 0.3486, 0.8361, 0.9474], ["Si", 0.5408, 0.9216, 0.8976], ["O", 0.5736, 0.3048, 0.8077], ["O", 0.66, 0.82, 0.6461], ["Si", 0.9219, 0.1299, 0.7306], ["O", 0.3519, 0.6973, 0.9647], ["N", 0.6423, 0.1016, 0.9092], ["Ti", 0.6582, 0.6758, 0.6666], ["N", 0.8339, 0.8664, 0.8232], ["O", 0.1994, 0.2197, 0.9145], ["N", 0.4686, 0.9694, 0.6497], ["O", 0.8814, 0.7386, 0.7732], ["O", 0.8167, 0.5893, 0.8206], ["Si", 0.8575, 0.2121, 0.82], ["O", 0.1995, 0.7317, 0.7862], ["Si", 0.8311, 0.6751, 0.9287], ["O", 0.1483, 0.3897, 0.8772], ["O", 0.7868, 0.3321, 0.6941], ["N", 0.9893, 0.2148, 0.6976], ["Si", 0.1912, 0.2651, 0.8804]]}, "structure_after_r2scan": {"lattice_angstrom": [[9.228, 5.328, 0.0], [-9.228, 5.328, 0.0], [0.0, 0.0, 44.873]], "sites_fractional": [["Si", 0.0001, 0.497, 0.6113], ["Si", 0.1668, 0.8326, 0.6113], ["Si", 0.0009, 0.0021, 0.6113], ["Si", 0.1664, 0.3341, 0.6108], ["Si", 0.3343, 0.6679, 0.6093], ["Si", 0.3346, 0.1692, 0.6107], ["Si", 0.4989, 0.4988, 0.6098], ["Si", 0.6655, 0.8333, 0.6096], ["Si", 0.4967, 0.997, 0.6124], ["Si", 0.664, 0.3322, 0.6096], ["Si", 0.8327, 0.6661, 0.6118], ["Si", 0.8318, 0.1667, 0.6097], ["C", 0.1659, 0.6656, 0.5969], ["C", 0.3321, 0.0015, 0.5974], ["C", 0.1676, 0.1679, 0.5971], ["C", 0.3332, 0.5003, 0.5966], ["C", 0.5002, 0.8337, 0.5962], ["C", 0.4987, 0.3336, 0.5956], ["C", 0.6663, 0.6658, 0.5966], ["C", 0.8333, 0.9998, 0.597], ["C", 0.6641, 0.1652, 0.5971], ["C", 0.8338, 0.4999, 0.5977], ["C", 0.9995, 0.8335, 0.5981], ["C", 0.0002, 0.3322, 0.5962], ["Si", 0.1663, 0.6663, 0.5547], ["Si", 0.3332, 0.0005, 0.5551], ["Si", 0.1669, 0.1668, 0.5548], ["Si", 0.3332, 0.4999, 0.5544], ["Si", 0.5, 0.8336, 0.5545], ["Si", 0.4995, 0.3332, 0.5541], ["Si", 0.6664, 0.6661, 0.5545], ["Si", 0.8334, 0.9999, 0.5547], ["Si", 0.6657, 0.1659, 0.5548], ["Si", 0.8337, 0.5002, 0.555], ["Si", 0.9999, 0.8333, 0.5552], ["Si", 0.0003, 0.3332, 0.5545], ["C", 0.1667, 0.5, 0.5407], ["C", 0.3333, 0.8333, 0.5407], ["C", 0.1667, 1.0, 0.5407], ["C", 0.3333, 0.3333, 0.5407], ["C", 0.5, 0.6667, 0.5407], ["C", 0.5, 0.1667, 0.5407], ["C", 0.6667, 0.5, 0.5407], ["C", 0.8333, 0.8333, 0.5407], ["C", 0.6667, 1.0, 0.5407], ["C", 0.8333, 0.3333, 0.5407], ["C", 0.0, 0.6667, 0.5407], ["C", 0.0, 0.1667, 0.5407], ["Si", 0.1667, 0.5, 0.4985], ["Si", 0.3333, 0.8333, 0.4985], ["Si", 0.1667, 1.0, 0.4985], ["Si", 0.3333, 0.3333, 0.4985], ["Si", 0.5, 0.6667, 0.4985], ["Si", 0.5, 0.1667, 0.4985], ["Si", 0.6667, 0.5, 0.4985], ["Si", 0.8333, 0.8333, 0.4985], ["Si", 0.6667, 1.0, 0.4985], ["Si", 0.8333, 0.3333, 0.4985], ["Si", 0.0, 0.6667, 0.4985], ["Si", 0.0, 0.1667, 0.4985], ["C", 0.1667, 0.6667, 0.4844], ["C", 0.3333, 0.0, 0.4844], ["C", 0.1667, 0.1667, 0.4844], ["C", 0.3333, 0.5, 0.4844], ["C", 0.5, 0.8333, 0.4844], ["C", 0.5, 0.3333, 0.4844], ["C", 0.6667, 0.6667, 0.4844], ["C", 0.8333, 0.0, 0.4844], ["C", 0.6667, 0.1667, 0.4844], ["C", 0.8333, 0.5, 0.4844], ["C", 0.0, 0.8333, 0.4844], ["C", 0.0, 0.3333, 0.4844], ["Si", 0.1667, 0.6667, 0.4424], ["Si", 0.3333, 0.0, 0.4424], ["Si", 0.1667, 0.1667, 0.4424], ["Si", 0.3333, 0.5, 0.4424], ["Si", 0.5, 0.8333, 0.4424], ["Si", 0.5, 0.3333, 0.4424], ["Si", 0.6667, 0.6667, 0.4424], ["Si", 0.8333, 0.0, 0.4424], ["Si", 0.6667, 0.1667, 0.4424], ["Si", 0.8333, 0.5, 0.4424], ["Si", 0.0, 0.8333, 0.4424], ["Si", 0.0, 0.3333, 0.4424], ["C", 1.0, 0.5, 0.4285], ["C", 0.1667, 0.8333, 0.4285], ["C", 0.0, 0.0, 0.4285], ["C", 0.1667, 0.3333, 0.4285], ["C", 0.3333, 0.6667, 0.4285], ["C", 0.3333, 0.1667, 0.4285], ["C", 0.5, 0.5, 0.4285], ["C", 0.6667, 0.8333, 0.4285], ["C", 0.5, 1.0, 0.4285], ["C", 0.6667, 0.3333, 0.4285], ["C", 0.8333, 0.6667, 0.4285], ["C", 0.8333, 0.1667, 0.4285], ["Si", 1.0, 0.5, 0.3863], ["Si", 0.1667, 0.8333, 0.3863], ["Si", 0.0, 0.0, 0.3863], ["Si", 0.1667, 0.3333, 0.3863], ["Si", 0.3333, 0.6667, 0.3863], ["Si", 0.3333, 0.1667, 0.3863], ["Si", 0.5, 0.5, 0.3863], ["Si", 0.6667, 0.8333, 0.3863], ["Si", 0.5, 1.0, 0.3863], ["Si", 0.6667, 0.3333, 0.3863], ["Si", 0.8333, 0.6667, 0.3863], ["Si", 0.8333, 0.1667, 0.3863], ["C", 0.1667, 0.6667, 0.3722], ["C", 0.3333, 0.0, 0.3722], ["C", 0.1667, 0.1667, 0.3722], ["C", 0.3333, 0.5, 0.3722], ["C", 0.5, 0.8333, 0.3722], ["C", 0.5, 0.3333, 0.3722], ["C", 0.6667, 0.6667, 0.3722], ["C", 0.8333, 0.0, 0.3722], ["C", 0.6667, 0.1667, 0.3722], ["C", 0.8333, 0.5, 0.3722], ["C", 0.0, 0.8333, 0.3722], ["C", 0.0, 0.3333, 0.3722], ["H", 0.1667, 0.6667, 0.3484], ["H", 0.3333, 0.0, 0.3484], ["H", 0.1667, 0.1667, 0.3484], ["H", 0.3333, 0.5, 0.3484], ["H", 0.5, 0.8333, 0.3484], ["H", 0.5, 0.3333, 0.3484], ["H", 0.6667, 0.6667, 0.3484], ["H", 0.8333, 0.0, 0.3484], ["H", 0.6667, 0.1667, 0.3484], ["H", 0.8333, 0.5, 0.3484], ["H", 0.0, 0.8333, 0.3484], ["H", 0.0, 0.3333, 0.3484], ["Si", 0.996, 0.4967, 0.9994], ["Si", 0.1713, 0.8327, 0.9981], ["Si", 0.0014, 0.0052, 0.9985], ["Si", 0.1665, 0.3352, 0.001], ["Si", 0.3365, 0.6702, 0.0009], ["Si", 0.3317, 0.1694, 0.0009], ["Si", 0.4989, 0.5017, 0.0019], ["Si", 0.6713, 0.8331, 0.9987], ["Si", 0.4994, 0.9988, 0.0009], ["Si", 0.6656, 0.3293, 0.9994], ["Si", 0.8352, 0.6664, 0.0002], ["Si", 0.828, 0.1633, 0.9997], ["C", 0.1648, 0.6643, 0.0133], ["C", 0.3325, 0.0014, 0.0136], ["C", 0.1666, 0.1682, 0.0149], ["C", 0.3324, 0.5021, 0.0145], ["C", 0.5035, 0.8344, 0.0145], ["C", 0.5007, 0.3337, 0.0138], ["C", 0.6683, 0.6663, 0.0143], ["C", 0.8343, 0.0009, 0.0136], ["C", 0.6653, 0.1657, 0.0147], ["C", 0.8315, 0.4978, 0.0137], ["C", 0.0037, 0.8361, 0.0119], ["C", 0.9971, 0.3312, 0.0132], ["Si", 0.1658, 0.6661, 0.0557], ["Si", 0.3326, 0.0001, 0.0559], ["Si", 0.1661, 0.1663, 0.0564], ["Si", 0.333, 0.5006, 0.0564], ["Si", 0.5013, 0.8337, 0.0561], ["Si", 0.5005, 0.3333, 0.0561], ["Si", 0.6671, 0.6669, 0.0561], ["Si", 0.8334, 0.0001, 0.0557], ["Si", 0.6664, 0.1665, 0.0563], ["Si", 0.8325, 0.4991, 0.0559], ["Si", 0.0013, 0.8343, 0.0552], ["Si", 0.9991, 0.3325, 0.0558], ["C", 0.1667, 0.5, 0.07], ["C", 0.3333, 0.8333, 0.07], ["C", 0.1667, 1.0, 0.07], ["C", 0.3333, 0.3333, 0.07], ["C", 0.5, 0.6667, 0.07], ["C", 0.5, 0.1667, 0.07], ["C", 0.6667, 0.5, 0.07], ["C", 0.8333, 0.8333, 0.07], ["C", 0.6667, 1.0, 0.07], ["C", 0.8333, 0.3333, 0.07], ["C", 0.0, 0.6667, 0.07], ["C", 0.0, 0.1667, 0.07], ["Si", 0.1667, 0.5, 0.1122], ["Si", 0.3333, 0.8333, 0.1122], ["Si", 0.1667, 1.0, 0.1122], ["Si", 0.3333, 0.3333, 0.1122], ["Si", 0.5, 0.6667, 0.1122], ["Si", 0.5, 0.1667, 0.1122], ["Si", 0.6667, 0.5, 0.1122], ["Si", 0.8333, 0.8333, 0.1122], ["Si", 0.6667, 1.0, 0.1122], ["Si", 0.8333, 0.3333, 0.1122], ["Si", 0.0, 0.6667, 0.1122], ["Si", 0.0, 0.1667, 0.1122], ["C", 0.1667, 0.6667, 0.1263], ["C", 0.3333, 0.0, 0.1263], ["C", 0.1667, 0.1667, 0.1263], ["C", 0.3333, 0.5, 0.1263], ["C", 0.5, 0.8333, 0.1263], ["C", 0.5, 0.3333, 0.1263], ["C", 0.6667, 0.6667, 0.1263], ["C", 0.8333, 0.0, 0.1263], ["C", 0.6667, 0.1667, 0.1263], ["C", 0.8333, 0.5, 0.1263], ["C", 0.0, 0.8333, 0.1263], ["C", 0.0, 0.3333, 0.1263], ["Si", 0.1667, 0.6667, 0.1683], ["Si", 0.3333, 0.0, 0.1683], ["Si", 0.1667, 0.1667, 0.1683], ["Si", 0.3333, 0.5, 0.1683], ["Si", 0.5, 0.8333, 0.1683], ["Si", 0.5, 0.3333, 0.1683], ["Si", 0.6667, 0.6667, 0.1683], ["Si", 0.8333, 0.0, 0.1683], ["Si", 0.6667, 0.1667, 0.1683], ["Si", 0.8333, 0.5, 0.1683], ["Si", 0.0, 0.8333, 0.1683], ["Si", 0.0, 0.3333, 0.1683], ["C", 1.0, 0.5, 0.1822], ["C", 0.1667, 0.8333, 0.1822], ["C", 0.0, 0.0, 0.1822], ["C", 0.1667, 0.3333, 0.1822], ["C", 0.3333, 0.6667, 0.1822], ["C", 0.3333, 0.1667, 0.1822], ["C", 0.5, 0.5, 0.1822], ["C", 0.6667, 0.8333, 0.1822], ["C", 0.5, 1.0, 0.1822], ["C", 0.6667, 0.3333, 0.1822], ["C", 0.8333, 0.6667, 0.1822], ["C", 0.8333, 0.1667, 0.1822], ["Si", 1.0, 0.5, 0.2244], ["Si", 0.1667, 0.8333, 0.2244], ["Si", 0.0, 0.0, 0.2244], ["Si", 0.1667, 0.3333, 0.2244], ["Si", 0.3333, 0.6667, 0.2244], ["Si", 0.3333, 0.1667, 0.2244], ["Si", 0.5, 0.5, 0.2244], ["Si", 0.6667, 0.8333, 0.2244], ["Si", 0.5, 1.0, 0.2244], ["Si", 0.6667, 0.3333, 0.2244], ["Si", 0.8333, 0.6667, 0.2244], ["Si", 0.8333, 0.1667, 0.2244], ["C", 0.1667, 0.6667, 0.2385], ["C", 0.3333, 0.0, 0.2385], ["C", 0.1667, 0.1667, 0.2385], ["C", 0.3333, 0.5, 0.2385], ["C", 0.5, 0.8333, 0.2385], ["C", 0.5, 0.3333, 0.2385], ["C", 0.6667, 0.6667, 0.2385], ["C", 0.8333, 0.0, 0.2385], ["C", 0.6667, 0.1667, 0.2385], ["C", 0.8333, 0.5, 0.2385], ["C", 0.0, 0.8333, 0.2385], ["C", 0.0, 0.3333, 0.2385], ["H", 0.1667, 0.6667, 0.2623], ["H", 0.3333, 0.0, 0.2623], ["H", 0.1667, 0.1667, 0.2623], ["H", 0.3333, 0.5, 0.2623], ["H", 0.5, 0.8333, 0.2623], ["H", 0.5, 0.3333, 0.2623], ["H", 0.6667, 0.6667, 0.2623], ["H", 0.8333, 0.0, 0.2623], ["H", 0.6667, 0.1667, 0.2623], ["H", 0.8333, 0.5, 0.2623], ["H", 0.0, 0.8333, 0.2623], ["H", 0.0, 0.3333, 0.2623], ["Si", 0.4186, 0.4779, 0.8382], ["Ti", 0.4342, 0.2087, 0.7812], ["O", 0.4804, 0.1391, 0.859], ["N", 0.5889, 0.6672, 0.7036], ["O", 0.2272, 0.578, 0.6995], ["N", 0.0157, 0.0384, 0.9603], ["O", 0.4901, 0.4983, 0.9654], ["N", 0.8552, 0.2022, 0.7497], ["O", 0.1721, 0.3289, 0.9646], ["O", 0.6409, 0.8343, 0.9063], ["N", 0.6476, 0.3002, 0.96], ["Ti", 0.5382, 0.375, 0.941], ["O", 0.5748, 0.5309, 0.8215], ["Ti", 0.306, 0.6049, 0.7857], ["N", 0.4964, 0.4905, 0.6501], ["N", 0.4965, 0.9946, 0.9622], ["Ti", 0.0711, 0.0308, 0.829], ["O", 0.8351, 0.1738, 0.6461], ["O", 0.3153, 0.8982, 0.7066], ["O", 0.1409, 0.5712, 0.9183], ["O", 0.4169, 0.9991, 0.806], ["N", 0.6903, 0.8274, 0.961], ["Si", 0.9317, 0.7529, 0.8103], ["O", 0.35, 0.199, 0.6484], ["O", 0.9131, 0.5888, 0.9147], ["Ti", 0.1854, 0.9259, 0.7242], ["O", 0.4858, 0.2594, 0.9087], ["Si", 0.5011, 0.2888, 0.8736], ["Ti", 0.6653, 0.0896, 0.7636], ["N", 0.6481, 0.5593, 0.9212], ["Ti", 0.7129, 0.3561, 0.725], ["Ti", 0.3267, 0.8328, 0.6685], ["Ti", 0.1768, 0.2713, 0.7876], ["O", 0.8381, 0.954, 0.7254], ["O", 0.9234, 0.3518, 0.8016], ["Ti", 0.7013, 0.8632, 0.8085], ["O", 0.2598, 0.1667, 0.804], ["O", 0.6889, 0.7873, 0.7731], ["Si", 0.6779, 0.4608, 0.8272], ["Ti", 0.8426, 0.9488, 0.9328], ["N", 0.7173, 0.5439, 0.7353], ["N", 0.3801, 0.8204, 0.9111], ["O", 0.4204, 0.3388, 0.7605], ["O", 0.4576, 0.6215, 0.8588], ["O", 0.8182, 0.2025, 0.8555], ["O", 0.478, 0.7559, 0.8098], ["Si", 0.9597, 0.377, 0.7653], ["O", 0.0163, 0.7514, 0.7231], ["O", 0.0136, 0.0209, 0.6477], ["O", 0.3372, 0.6641, 0.6468], ["O", 0.8941, 0.3426, 0.9096], ["Ti", 0.5604, 0.0655, 0.8355], ["N", 0.1766, 0.344, 0.6501], ["Si", 0.6462, 0.14, 0.947], ["O", 0.173, 0.8217, 0.6475], ["Ti", 0.1239, 0.1568, 0.6754], ["Ti", 0.6549, 0.8135, 0.7341], ["O", 0.6391, 0.3302, 0.6457], ["N", 0.5449, 0.9137, 0.8587], ["O", 0.6612, 0.4094, 0.8616], ["Ti", 0.5266, 0.4728, 0.7252], ["O", 0.3148, 0.4125, 0.709], ["O", 0.9021, 0.0984, 0.9032], ["O", 0.1743, 0.0646, 0.7026], ["Si", 0.8957, 0.6334, 0.7461], ["O", 0.3219, 0.1917, 0.9637], ["O", 0.1157, 0.1015, 0.8655], ["N", 0.3774, 0.3369, 0.8624], ["O", 0.2621, 0.6819, 0.854], ["N", 0.0215, 0.1742, 0.8143], ["N", 0.1118, 0.871, 0.8169], ["N", 0.1441, 0.4394, 0.7593], ["O", 0.9752, 0.4783, 0.9635], ["O", 0.8477, 0.6619, 0.9645], ["O", 0.2052, 0.8302, 0.9619], ["O", 0.5808, 0.9346, 0.7404], ["Si", 0.8252, 0.1887, 0.8936], ["O", 0.8171, 0.6646, 0.6484], ["Si", 0.1723, 0.189, 0.9496], ["O", 0.2661, 0.986, 0.7636], ["O", 0.7944, 0.151, 0.963], ["Si", 0.2464, 0.8866, 0.7943], ["Si", 0.9759, 0.4918, 0.9278], ["O", 0.4039, 0.6194, 0.7491], ["Ti", 0.2632, 0.5812, 0.8913], ["N", 0.5373, 0.3427, 0.6997], ["Si", 0.5064, 0.3333, 0.6628], ["Si", 0.4269, 0.7462, 0.8449], ["Ti", 0.5542, 0.664, 0.933], ["Si", 0.2581, 0.5079, 0.7288], ["O", 0.891, 0.8244, 0.916], ["N", 0.897, 0.4764, 0.7497], ["N", 0.2994, 0.4581, 0.8101], ["Ti", 0.9382, 0.3157, 0.672], ["O", 0.0801, 0.1548, 0.7539], ["O", 0.582, 0.2016, 0.7529], ["N", 0.7188, 0.0622, 0.8055], ["O", 0.3834, 0.551, 0.9146], ["O", 0.9999, 0.4781, 0.6474], ["Ti", 0.315, 0.5037, 0.6702], ["Si", 0.352, 0.8347, 0.9473], ["Si", 0.5487, 0.9175, 0.8986], ["O", 0.5986, 0.3089, 0.8072], ["O", 0.6601, 0.8204, 0.6463], ["Si", 0.9493, 0.1279, 0.7314], ["O", 0.3539, 0.6954, 0.9646], ["N", 0.6531, 0.0986, 0.9095], ["Ti", 0.6663, 0.6773, 0.6658], ["N", 0.8637, 0.8617, 0.8233], ["O", 0.2142, 0.2246, 0.9152], ["N", 0.4736, 0.9704, 0.6496], ["O", 0.9189, 0.7343, 0.7745], ["O", 0.8442, 0.5849, 0.8222], ["Si", 0.8814, 0.2039, 0.8208], ["O", 0.2304, 0.731, 0.786], ["Si", 0.8279, 0.6622, 0.9287], ["O", 0.1628, 0.3844, 0.8759], ["O", 0.8037, 0.3232, 0.6948], ["N", 0.0075, 0.2092, 0.6976], ["Si", 0.2098, 0.2633, 0.8807]]}, "definitions": "The barrier for holes is the channel's valence edge less the insulator's, and that for electrons is the insulator's conduction edge less the channel's. By our own rule, the glass's valence edge passes over one filled level for every 20 anions, which in oxides usually puts it 0.2 to 0.7 eV under the highest, and with nitrogen can put it further. Its conduction edge passes over up to as many empty levels that are spread over fewer than ten atoms.", "run_times": ["r²SCAN and HSE06 on the channel's crystal (8 atoms): 8 s on 16 vCPUs (Intel Xeon).", "melt, quench and vibrations of the glass with PET-MAD, 6 runs (115 atoms): 1,496 to 3,101 s each on 4 vCPUs (AMD EPYC).", "r²SCAN relaxation of the glass in the DFT code, 6 runs (115 atoms): 349 to 1,073 s each on 16 vCPUs (Intel Xeon).", "levels of the glass in the DFT code, once with HSE06 and twice with dielectric-dependent PBE0, 6 runs (115 atoms): 582 to 804 s each on 16 vCPUs (Intel Xeon).", "melt and quench of the insulator on the channel with PET-MAD, 10 runs (288 atoms): 1,147 to 1,792 s each on 16 vCPUs (AMD EPYC).", "r²SCAN relaxation of the stack in the DFT code, 10 runs (384 atoms): 195 to 836 s each on 16 vCPUs (Intel Xeon)."]}